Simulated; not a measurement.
{"formula": "SrMnF4", "space_group": "Cmc2_1", "property": "band gap", "method": {"name": "HSE06, without phonons or spin–orbit coupling", "program": "dft"}, "notes": ["Whether the gap is direct is judged in the zone of the magnetic cell, which is twice as large as the crystal's primitive cell and folds its bands.", "Excitations within a partly filled d shell can absorb light far below this gap.", "The remaining notes are on the crystal's structure and ground state.", "r²SCAN+U can choose the wrong magnetic order, or give one to a crystal that really has none."], "caution": "The crystal's structure or ground state is in some doubt; see the notes after the results.", "values": {"band_gap_eV": 4.94, "gap_type": "indirect", "least_direct_gap_eV": 5.0, "sizes_of_the_largest_moments_within_atomic_spheres_μB": {"Mn": 4.2}}, "structure": {"cell": {"a": 4.103, "b": 15.217, "c": 5.642}, "sites": [["Sr", "4a", 0, 0.1703, 0], ["Mn", "4a", 0, 0.4166, 0.054], ["F", "4a", 0, 0.0932, 0.5908], ["F", "4a", 0, 0.296, 0.2643], ["F", "4a", 0, 0.3269, 0.7721], ["F", "4a", 0, 0.4568, 0.4256]], "relaxed_in": "r²SCAN+U (U = 1.7 eV on Mn)", "starting_structure": "a guess, made by putting other elements into a known structure and scaling its cell"}, "ground_state": {"method": "r²SCAN+U", "program": "dft", "energy_above_hull_meV_per_atom": 39, "band_gap_eV": 3.83, "magnetic_order": "antiferromagnetic"}, "notes_on_the_results": {"notes": ["The remaining notes are on the crystal's structure and ground state.", "Another structure of this formula, one from Alexandria in space group I4_1/a, lies 9 meV per atom below the crystal."], "on_the_method": {"known_error": "We have no test on such salts of divalent manganese, and in our tests on ten ionic halides without moments, to which it gave 4 to 6 eV, HSE06 was 1.1 to 2.6 eV narrower than the measured band gap."}}, "run_times": {"this_property": ["HSE06 single point with band energies (24 atoms, 18 k-points, bands at 6 k-points, spin-polarised): 44 s on 16 vCPUs (AMD EPYC)."]}}